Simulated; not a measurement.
{"material": "amorphous SiO₂/largely crystalline HfO₂ with an oxide layer of 75% Dy and 25% Nb", "family": "dipole layers between amorphous silica and largely crystalline hafnia", "design": {"dopant": "Dy", "codopant": "Nb", "share": 25}, "added_cations_1e14_per_cm2": {"Dy": 5.44, "Nb": 1.81}, "method": "Learned potentials made this structure. NEP89 quenched the two films, and PET-MAD relaxed them, and then, with every mass set to 25 u, melted the middle of the stack at 5000 K, held it at 3200 K for 4.5 ps, cooled it to 1400 K in 9 ps and then to 100 K, and relaxed it. r²SCAN in our DFT code at 500 eV (PAW, Γ point, dipole correction) then relaxed it for up to 12 steps, towards 0.12 eV/Å. Atoms tagged 0 stayed where the potentials put them, and those tagged 2 moved as one body. The undoped stacks' and crystalline oxides' values were calculated beforehand in our DFT code, with the same PAW files. A threshold shift is the vacuum step of a blank, which is the same stack with a layer of HfO₂, less this stack's. The learned potential is poor for open 4f shells, so it melted Y in place of Dy, and only the DFT relaxation tells the two apart. There Dy is trivalent, with its 4f electrons held in the core, so their levels are left out of the gap.", "check_against_measurements": "This method missed its check: for six elements, differences between mean shifts were 0.32 V off, where 0.25 was allowed and predicting no change gives 0.44. That supports a large change's direction, and not its size. The other quantities are unchecked. Measured with Dy alone, in other stacks: about −0.25 V from a 1 nm cap, of which an unknown share reached the interface (Van Elshocht et al., Journal of Vacuum Science and Technology B 27, 209, 2009). No measured shift was compared for Nb.", "limits": "There is no silicon channel, gate metal or fixed charge, and the layer was put at the interface by hand. The potentials have no explicit long-range electrostatics. PET-MAD's energies favour large dipoles more than r²SCAN's do, so it probably exaggerates differences between layers. The slab's free faces can set its gap. The melt's height is fixed by an assumed volume for each oxide, which the added thickness mostly repeats.", "note": "This is one small glass. Its step scatters from glass to glass by 0.6 to 1.2 V, depending on the layer, so only the mean of many is a prediction. A state's shares are as our DFT code divides it among the atoms, and another division would give other shares.", "caution": "Some of these results are doubtful; see the notes after them.", "zero_of_the_shifts": "The blank only adds HfO₂ to HfO₂, which should shift nothing, yet its vacuum step lies 0.26 ± 0.05 V from that of the stack with no layer, for an unknown cause. So the zero of these shifts is unsure by about that much, and those from the blank were mostly more negative than the measured ones.", "threshold_shift_of_all_cells_V": {"mean": -0.32, "standard_error": 0.066, "cells": 128, "mean_from_the_stack_with_no_layer": -0.056}, "r2SCAN": {"vacuum_step_hafnia_less_silica_eV": -0.584, "slab_gap_eV": 3.322, "highest_filled_state_shares": {"O": 0.95, "Si": 0.0, "Hf": 0.05, "Dy": 0.0, "Nb": 0.0}, "lowest_empty_state_shares": {"O": 0.34, "Si": 0.01, "Hf": 0.05, "Dy": 0.01, "Nb": 0.59}, "threshold_shift_V": -0.987, "largest_force_left_eV_per_angstrom": 0.294, "dopants": {"Dy": {"effective_coordination_number": 5.31, "oxygen_bond_angstrom": 2.238, "share_of_its_oxygens_on_Si": 0.56, "share_of_its_oxygens_on_Hf": 0.44}, "Nb": {"effective_coordination_number": 4.75, "oxygen_bond_angstrom": 1.938, "share_of_its_oxygens_on_Si": 0.4, "share_of_its_oxygens_on_Hf": 0.5}}, "Si_O_Si_bridges": 38, "oxygens_on_one_Si": 19, "O_O_bonds": 0}, "structure_from_the_learned_potentials": {"cell_angstrom": [10.5, 10.5, 29.0], "elements": "O Si Si O O Si Si O O Si O O O O O O Si Si O O O O O Si O O O O O Si O O Si Si Si O O O O O Si O Si O O Si O Si O O O O O O Si Si Si O Si O Si O O O O O Si Si Si O O O O O O O Hf O O Hf Hf O Hf O Hf O O Hf O O O Hf O O Hf O Hf O O Hf O O O O Hf O O O Hf Hf O O O Hf O Hf O Hf O O O Hf O Hf O Hf O O O Hf O O Hf O O Hf O Hf O O O Hf O O O Dy O O O Dy O O Dy Dy O O O Nb Dy Dy O O O O O Nb", "tags": "0111011010010010000011001111000001011000110100110100011000110100110110001221211212112121121222211112112222122112222121112112211212111221221121221111111111111111111111", "positions_angstrom": [[3.617, 1.126, 7.204], [9.433, 2.473, 14.991], [7.374, 2.301, 10.817], [8.036, 1.01, 10.052], [2.63, 7.328, 5.378], [5.681, 2.298, 13.324], [1.474, 1.227, 10.614], [6.095, 4.151, 5.614], [6.756, 4.54, 18.062], [1.507, 3.139, 6.0], [9.418, 0.23, 5.831], [1.256, 7.905, 9.657], [2.141, 4.634, 5.761], [0.182, 6.115, 5.823], [4.277, 2.685, 12.567], [10.441, 2.784, 5.668], [6.279, 2.517, 5.805], [1.749, 6.162, 6.154], [7.219, 9.412, 6.683], [8.988, 1.961, 7.754], [1.39, 2.265, 11.845], [6.781, 1.674, 12.262], [2.459, 2.173, 5.104], [8.832, 9.543, 6.784], [4.552, 6.264, 13.364], [1.58, 10.202, 11.163], [0.56, 5.404, 10.268], [1.638, 4.53, 13.02], [9.32, 8.074, 6.388], [2.61, 7.685, 8.473], [4.846, 8.746, 6.144], [6.202, 2.205, 7.404], [6.778, 5.261, 6.605], [0.23, 7.613, 16.632], [9.443, 6.507, 6.759], [0.111, 1.311, 9.742], [5.893, 8.408, 13.87], [1.699, 2.822, 7.595], [9.465, 6.393, 8.391], [7.808, 2.2, 5.353], [8.752, 7.21, 12.293], [3.449, 8.849, 9.944], [3.26, 8.761, 5.921], [9.289, 7.387, 10.749], [5.09, 1.649, 5.088], [9.194, 1.832, 6.129], [2.74, 1.59, 9.663], [2.095, 8.708, 10.955], [9.324, 9.931, 8.283], [2.195, 7.815, 12.228], [3.969, 6.852, 8.787], [2.619, 8.9, 7.399], [6.53, 4.688, 8.105], [8.684, 8.657, 12.948], [5.691, 7.204, 12.776], [3.077, 2.262, 8.231], [6.088, 8.315, 7.05], [6.265, 6.781, 6.56], [10.351, 6.689, 9.734], [9.119, 0.868, 14.888], [3.602, 1.123, 5.573], [5.381, 7.678, 11.211], [8.343, 5.433, 6.26], [1.749, 6.509, 7.761], [6.077, 2.806, 9.97], [9.472, 6.669, 17.083], [5.746, 3.326, 8.482], [9.244, 0.917, 8.976], [4.836, 7.894, 9.736], [5.972, 8.356, 8.683], [3.092, 10.142, 5.071], [4.138, 3.494, 8.331], [6.413, 9.617, 20.26], [0.381, 7.933, 21.906], [0.43, 9.684, 23.861], [4.374, 6.074, 19.89], [1.795, 9.683, 22.386], [0.433, 2.446, 15.633], [6.904, 2.684, 20.153], [7.044, 2.676, 22.404], [0.22, 7.896, 19.865], [5.633, 0.931, 21.916], [0.444, 0.617, 16.449], [1.612, 2.91, 20.231], [9.636, 4.427, 23.496], [8.356, 3.28, 15.93], [8.488, 9.68, 23.926], [0.454, 4.553, 19.782], [3.332, 4.042, 14.844], [8.156, 4.426, 22.118], [6.679, 6.049, 15.569], [7.044, 6.177, 22.404], [3.231, 9.681, 23.92], [8.49, 6.18, 23.926], [1.795, 2.682, 22.383], [6.815, 0.703, 18.163], [8.239, 5.992, 18.53], [1.084, 7.08, 15.41], [9.602, 6.199, 20.003], [7.047, 9.678, 22.4], [7.429, 9.147, 15.939], [1.532, 9.469, 20.125], [5.674, 2.676, 23.876], [5.629, 4.426, 21.918], [1.794, 6.183, 22.386], [2.91, 7.933, 22.102], [1.653, 6.258, 20.183], [8.159, 7.928, 22.113], [9.634, 7.929, 23.496], [5.526, 4.376, 19.736], [4.761, 9.572, 16.253], [5.63, 7.922, 21.917], [8.489, 2.676, 23.929], [9.636, 0.93, 23.495], [5.675, 6.175, 23.877], [2.564, 9.734, 18.439], [0.379, 4.432, 21.904], [5.66, 0.994, 19.811], [5.451, 1.004, 14.329], [3.898, 0.497, 19.024], [0.431, 2.682, 23.862], [2.832, 2.681, 18.625], [6.889, 6.164, 20.206], [4.377, 4.43, 23.498], [5.674, 9.679, 23.867], [5.594, 7.8, 19.777], [9.057, 8.654, 19.146], [2.913, 0.93, 22.1], [6.69, 7.696, 18.009], [4.378, 7.929, 23.498], [1.729, 4.53, 18.204], [3.865, 8.214, 18.776], [8.186, 9.698, 17.714], [2.908, 4.435, 22.102], [0.43, 6.18, 23.862], [5.836, 7.813, 16.033], [0.384, 0.936, 21.904], [4.379, 0.929, 23.497], [9.366, 0.839, 17.699], [9.329, 4.166, 18.695], [8.161, 0.929, 22.109], [3.058, 6.176, 18.353], [3.232, 2.682, 23.913], [3.232, 6.183, 23.917], [9.566, 5.977, 12.961], [2.411, 6.372, 13.863], [9.382, 3.288, 13.62], [4.376, 2.714, 19.959], [8.4, 3.472, 11.045], [7.524, 10.081, 13.975], [10.137, 9.154, 16.569], [2.274, 10.084, 16.342], [5.12, 4.54, 16.085], [7.976, 4.926, 14.204], [6.19, 3.578, 14.148], [4.148, 4.347, 18.09], [1.538, 1.181, 18.054], [3.908, 0.591, 15.636], [10.355, 4.053, 11.755], [8.057, 2.6, 18.034], [7.195, 6.512, 12.546], [1.296, 7.706, 17.979], [4.068, 2.002, 16.773], [4.162, 6.555, 16.588], [2.608, 1.251, 14.321], [2.654, 2.989, 13.498]]}, "structure_after_r2SCAN": {"cell_angstrom": [10.5, 10.5, 29.0], "elements": "O Si Si O O Si Si O O Si O O O O O O Si Si O O O O O Si O O O O O Si O O Si Si Si O O O O O Si O Si O O Si O Si O O O O O O Si Si Si O Si O Si O O O O O Si Si Si O O O O O O O Hf O O Hf Hf O Hf O Hf O O Hf O O O Hf O O Hf O Hf O O Hf O O O O Hf O O O Hf Hf O O O Hf O Hf O Hf O O O Hf O Hf O Hf O O O Hf O O Hf O O Hf O Hf O O O Hf O O O Dy O O O Dy O O Dy Dy O O O Nb Dy Dy O O O O O Nb", "tags": "0111011010010010000011001111000001011000110100110100011000110100110110001221211212112121121222211112112222122112222121112112211212111221221121221111111111111111111111", "positions_angstrom": [[3.617, 1.126, 7.204], [9.719, 2.277, 14.655], [7.395, 2.329, 10.762], [8.05, 1.019, 10.022], [2.63, 7.328, 5.378], [5.677, 2.112, 13.256], [1.507, 1.146, 10.624], [6.095, 4.151, 5.614], [7.211, 4.404, 17.863], [1.507, 3.139, 6.0], [9.418, 0.23, 5.831], [1.333, 7.868, 9.654], [2.141, 4.634, 5.761], [0.182, 6.115, 5.823], [4.174, 2.401, 12.73], [10.441, 2.784, 5.668], [6.279, 2.517, 5.805], [1.749, 6.162, 6.154], [7.219, 9.412, 6.683], [8.988, 1.961, 7.754], [1.439, 2.101, 11.906], [6.79, 1.657, 12.148], [2.459, 2.173, 5.104], [8.832, 9.543, 6.784], [4.811, 6.077, 13.28], [1.574, 10.111, 11.134], [0.678, 5.32, 10.126], [1.709, 4.377, 12.952], [9.32, 8.074, 6.388], [2.61, 7.685, 8.473], [4.846, 8.746, 6.144], [6.202, 2.205, 7.404], [6.778, 5.261, 6.605], [0.707, 7.553, 16.498], [9.443, 6.507, 6.759], [0.125, 1.325, 9.766], [6.147, 8.267, 13.806], [1.699, 2.822, 7.595], [9.465, 6.393, 8.391], [7.808, 2.2, 5.353], [8.942, 7.044, 12.238], [3.525, 8.868, 9.973], [3.26, 8.761, 5.921], [9.456, 7.334, 10.718], [5.09, 1.649, 5.088], [9.194, 1.832, 6.129], [2.743, 1.554, 9.648], [2.178, 8.652, 10.958], [9.324, 9.931, 8.283], [2.336, 7.713, 12.184], [3.969, 6.852, 8.787], [2.619, 8.9, 7.399], [6.53, 4.688, 8.105], [8.961, 8.45, 12.972], [5.891, 7.087, 12.704], [3.077, 2.262, 8.231], [6.088, 8.315, 7.05], [6.265, 6.781, 6.56], [10.452, 6.623, 9.672], [9.518, 0.669, 14.626], [3.602, 1.123, 5.573], [5.461, 7.605, 11.182], [8.343, 5.433, 6.26], [1.749, 6.509, 7.761], [6.064, 2.806, 9.957], [9.894, 6.711, 16.964], [5.746, 3.326, 8.482], [9.266, 0.917, 8.972], [4.86, 7.871, 9.741], [5.972, 8.356, 8.683], [3.092, 10.142, 5.071], [4.138, 3.494, 8.331], [6.885, 9.5, 20.086], [0.897, 7.813, 21.72], [0.946, 9.564, 23.674], [4.888, 5.964, 19.754], [2.312, 9.562, 22.2], [0.836, 2.416, 15.003], [7.418, 2.562, 19.959], [7.56, 2.556, 22.218], [0.666, 7.842, 19.697], [6.149, 0.811, 21.73], [1.134, 0.502, 16.019], [2.1, 2.788, 20.017], [10.152, 4.307, 23.31], [8.754, 3.129, 15.656], [9.004, 9.56, 23.74], [0.934, 4.458, 19.59], [3.394, 4.004, 14.848], [8.672, 4.306, 21.931], [7.018, 5.869, 15.369], [7.56, 6.057, 22.218], [3.747, 9.561, 23.734], [9.006, 6.06, 23.74], [2.311, 2.562, 22.197], [7.433, 0.584, 18.001], [8.682, 5.858, 18.333], [1.517, 6.937, 15.298], [10.084, 6.141, 19.761], [7.564, 9.558, 22.213], [7.89, 8.998, 15.794], [2.031, 9.385, 19.975], [6.19, 2.556, 23.69], [6.145, 4.305, 21.732], [2.31, 6.063, 22.199], [3.426, 7.813, 21.916], [2.142, 6.152, 20.017], [8.675, 7.808, 21.926], [10.15, 7.809, 23.31], [6.028, 4.249, 19.573], [5.329, 9.504, 16.298], [6.146, 7.802, 21.731], [9.005, 2.556, 23.743], [10.153, 0.809, 23.308], [6.191, 6.054, 23.69], [3.079, 9.594, 18.311], [0.895, 4.311, 21.718], [6.198, 0.874, 19.614], [5.66, 0.737, 14.179], [4.42, 0.433, 18.747], [0.948, 2.562, 23.675], [3.354, 2.583, 18.459], [7.406, 6.018, 20.04], [4.894, 4.31, 23.312], [6.19, 9.558, 23.681], [6.109, 7.675, 19.616], [9.62, 8.802, 18.984], [3.429, 0.81, 21.914], [7.171, 7.458, 17.86], [4.894, 7.809, 23.312], [2.183, 4.457, 18.016], [4.353, 8.119, 18.69], [8.866, 9.717, 17.419], [3.425, 4.314, 21.916], [0.946, 6.06, 23.676], [6.288, 7.648, 15.957], [0.9, 0.816, 21.718], [4.895, 0.809, 23.31], [9.985, 0.887, 17.263], [9.816, 4.062, 18.499], [8.677, 0.808, 21.923], [3.516, 6.082, 18.272], [3.748, 2.561, 23.726], [3.748, 6.063, 23.731], [9.716, 5.738, 12.805], [2.663, 6.167, 13.717], [9.42, 2.98, 13.262], [4.895, 2.578, 19.802], [8.398, 3.535, 10.933], [7.808, 9.934, 13.872], [10.707, 9.119, 16.317], [2.808, 9.727, 16.267], [5.379, 4.415, 15.942], [8.07, 4.635, 13.895], [6.238, 3.37, 14.084], [4.586, 4.262, 17.998], [2.126, 1.175, 17.613], [4.377, 0.449, 15.682], [10.49, 3.882, 11.556], [8.552, 2.516, 17.783], [7.371, 6.404, 12.384], [1.747, 7.621, 17.851], [4.704, 2.039, 16.57], [4.591, 6.475, 16.501], [2.785, 1.021, 14.617], [2.542, 2.859, 13.706]]}, "notes_on_the_results": {"known_limit": "Where our DFT code holds a lanthanide's 4f shell in the core, it uses pslibrary's PAW files with an added f projector. That projector was set by agreement with VASP, so a repeat in VASP isn't wholly independent. "}, "run_times": ["melt and quench of 2 cells with the learned potential PET-MAD, 64 runs (166 atoms): 2,020 to 5,031 s each on 4 vCPUs (AMD EPYC, Intel Xeon).", "r²SCAN relaxation in our DFT code, 128 runs (166 atoms): 117 to 952 s each on 16 vCPUs (AMD EPYC, Intel Xeon).", "HSE06 single point in our DFT code, 4 runs (166 atoms): 514 to 1,185 s each on 16 vCPUs (AMD EPYC, Intel Xeon)."]}